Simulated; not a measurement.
{"formula": "HfNiRu2B", "space_group": "P4/mmm", "property": "Mössbauer parameters", "of": {"nucleus": "99Ru"}, "method": {"name": "r²SCAN", "program": "dft", "known_error": "In our tests its isomer shifts missed 11 measured ones by 0.06 mm/s on average, of a range of 1.9."}, "notes": ["The parameters are for atoms at rest. Velocities are for the γ ray of 89.4 keV. The coupling is eQVzz, for the excited level's tabulated quadrupole moment Q of +231 mb (Stone, IAEA, INDC(NDS)-0833, 2021).", "The hyperfine field rests on the calculated magnetic order, leaves out its orbital and dipolar parts, which can be as large, and isn't given as a value. In our tests on two oxides, with parallel spins, it was 0.9 and 2.9 times the measured one.", "The isomer shift is against Ru metal, from the density at the nucleus by a straight line that is fitted to the measured shifts of 11 sites. Four of those are complex ions, which we calculated in salts of our own choice. We haven't compared this nucleus's calculated couplings with measured ones.", "Spin–orbit coupling is left out, which can move the gradients at and beside Hf. In our tests it moved some heavy elements' by next to nothing, and Bi's in Bi₂Se₃ by over half.", "The gradients are those of the magnetic state, whose order, uneven filling of the orbitals or slight distortion can give a site a gradient or an asymmetry that the structure's symmetry forbids."], "caution": "The crystal's structure or ground state is in some doubt; see the notes after the results.", "structure": {"cell": {"a": 4.124, "c": 3.826}, "sites": [["Hf", "1a", 0, 0, 0], ["Ni", "1c", 0.5, 0.5, 0], ["Ru", "2e", 0, 0.5, 0.5], ["B", "1d", 0.5, 0.5, 0.5]], "relaxed_in": "r²SCAN", "starting_structure": "a calculated one from the Alexandria database"}, "values": {"sites": {"Ru": {"isomer_shift_mm_per_s": -0.23, "quadrupole_coupling_mm_per_s": 0.69, "Vzz_1e21_V_per_m2": 8.92, "asymmetry": 0.59, "Vzz_axis": "along c", "contact_hyperfine_field_T": null}}}, "ground_state": {"method": "r²SCAN", "program": "dft", "energy_above_hull_meV_per_atom": 35, "magnetic_order": "ferromagnetic"}, "notes_on_the_results": {"notes": ["At Ru the calculation gives a contact hyperfine field of −11.0 T, counted as positive along the crystal's net spin moment.", "By Löwdin's projections, Ru's d orbitals hold 7.39 electrons, and dxy + dx²−y² − (dxz + dyz)/2 − dz² is −0.15, with z along the axis of Vzz. These counts move charge from anions to cations, so they compare only between sites with like neighbours, and to about 0.03 electron. A positive imbalance makes Vzz more positive, but uneven p orbitals, which aren't counted, often outweigh it.", "The remaining notes are on the crystal's structure and ground state.", "DFT often gives a metal weak moments that the real one lacks, so this one's may not be real."]}, "run_times": {"this_property": ["r²SCAN single point with electric field gradients (5 atoms, 5,880 k-points, spin-polarised): 24 s on 16 vCPUs (AMD EPYC).", "r²SCAN single point with electric field gradients (5 atoms, 2,816 k-points, spin-polarised): 89 s on 4 vCPUs (Intel Xeon).", "r²SCAN single point (5 atoms, 1,458 k-points, spin-polarised): 66 s on 4 vCPUs (Intel Xeon).", "Together these used 17 vCPU-minutes."]}}